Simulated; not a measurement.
{"material": "amorphous SiO₂/largely crystalline HfO₂ with an oxide layer of 75% V and 25% Sr", "family": "dipole layers between amorphous silica and largely crystalline hafnia", "design": {"dopant": "V", "codopant": "Sr", "share": 25}, "added_cations_1e14_per_cm2": {"Sr": 1.81, "V": 5.44}, "method": "Learned potentials made this structure. NEP89 quenched the two films, and PET-MAD relaxed them, and then, with every mass set to 25 u, melted the middle of the stack at 5000 K, held it at 3200 K for 4.5 ps, cooled it to 1400 K in 9 ps and then to 100 K, and relaxed it. r²SCAN at 500 eV (PAW, Γ point, dipole correction) then relaxed it for up to 12 steps, towards 0.12 eV/Å. Atoms tagged 0 stayed where the potentials put them, and those tagged 2 moved as one body. The undoped stacks' and crystalline oxides' values were calculated beforehand in the DFT code, with the same PAW files. A threshold shift is the vacuum step of a blank, which is the same stack with a layer of HfO₂, less this stack's.", "check_against_measurements": "This method missed its check: for six elements, differences between mean shifts were 0.32 V off, where 0.25 was allowed and predicting no change gives 0.44. That supports a large change's direction, and not its size. The other quantities are unchecked. Measured with Sr alone, in other stacks: the most negative of five caps of unknown dose (Kirsch et al., Applied Physics Letters, 2008), whose shifts were 0.25 to 0.6 V in size (Sivasubramani et al., VLSI Symposium 2007). No measured shift was compared for V.", "limits": "There is no silicon channel, gate metal or fixed charge, and the layer was put at the interface by hand. The potentials have no explicit long-range electrostatics. PET-MAD's energies favour large dipoles more than r²SCAN's do, so it probably exaggerates differences between layers. The slab's free faces can set its gap. The melt's height is fixed by an assumed volume for each oxide, which the added thickness mostly repeats.", "note": "This is one small glass. Its step scatters from glass to glass by 0.6 to 1.2 V, depending on the layer, so only the mean of many is a prediction. A state's shares are as the DFT code divides it among the atoms, and another division would give other shares.", "zero_of_the_shifts": "The blank only adds HfO₂ to HfO₂, which should shift nothing, yet its vacuum step lies 0.26 ± 0.05 V from that of the stack with no layer, for an unknown cause. So the zero of these shifts is unsure by about that much, and those from the blank were mostly more negative than the measured ones.", "threshold_shift_of_all_cells_V": {"mean": -0.378, "standard_error": 0.071, "cells": 126, "mean_from_the_stack_with_no_layer": -0.111}, "r2SCAN": {"vacuum_step_hafnia_less_silica_eV": -1.155, "slab_gap_eV": 1.84, "highest_filled_state_shares": {"O": 0.95, "Si": 0.0, "Hf": 0.05, "V": 0.0, "Sr": 0.0}, "lowest_empty_state_shares": {"O": 0.26, "Si": 0.0, "Hf": 0.02, "V": 0.71, "Sr": 0.0}, "threshold_shift_V": -0.669, "largest_force_left_eV_per_angstrom": 0.096, "dopants": {"Sr": {"effective_coordination_number": 4.35, "oxygen_bond_angstrom": 2.508, "share_of_its_oxygens_on_Si": 0.75, "share_of_its_oxygens_on_Hf": 0.12}, "V": {"effective_coordination_number": 3.67, "oxygen_bond_angstrom": 1.715, "share_of_its_oxygens_on_Si": 0.22, "share_of_its_oxygens_on_Hf": 0.65}}, "Si_O_Si_bridges": 42, "oxygens_on_one_Si": 12, "O_O_bonds": 0}, "structure_from_the_learned_potentials": {"cell_angstrom": [10.5, 10.5, 30.0], "elements": "O Si O O O O O O Si Si O O O Si O O O Si O O Si O O O Si Si O Si Si Si Si O O O O O O Si Si O Si O Si O O O O O Si Si O O O Si O O O Si O O Si O Si O O Si Si O O O O O Hf O O O Hf O O O O O O O O O Hf O Hf O O O O O O O Hf O O O O O Hf O Hf O O O Hf O Hf Hf Hf O O O Hf O Hf Hf O O O Hf Hf O Hf O Hf O O Hf O O O Hf O Hf Hf Hf O Hf O O V O O V O Sr O V O O O O O O O V O V O O O O Sr V O", "tags": "1100001100011111010100011011000110001000100101011100010010010101011010002121112222112222121221221112211112122222121211112112212221221111121221111111111111111111111111111", "positions_angstrom": [[0.327, 2.696, 10.195], [0.656, 1.324, 9.429], [7.84, 9.416, 5.849], [8.157, 5.403, 7.638], [1.144, 0.239, 6.095], [3.814, 4.537, 5.836], [7.379, 8.847, 10.365], [6.834, 0.878, 9.85], [5.002, 1.686, 6.371], [2.759, 5.348, 6.799], [5.724, 2.92, 5.625], [7.345, 2.428, 13.951], [4.959, 9.633, 10.467], [4.446, 10.027, 11.93], [8.64, 7.703, 12.586], [2.848, 10.449, 14.949], [7.448, 3.324, 9.146], [8.63, 8.8, 11.43], [1.737, 1.59, 8.218], [5.104, 9.28, 13.233], [8.158, 5.497, 6.01], [0.932, 2.723, 5.897], [3.029, 6.828, 6.217], [9.398, 4.926, 9.963], [9.538, 10.475, 13.539], [9.995, 9.21, 8.901], [9.906, 8.614, 10.399], [10.227, 3.979, 11.018], [6.322, 9.556, 6.415], [4.019, 7.942, 6.833], [8.679, 4.283, 8.688], [5.008, 5.521, 10.282], [0.531, 9.856, 13.081], [1.177, 5.092, 6.697], [6.14, 9.698, 8.033], [0.122, 8.522, 5.852], [2.892, 9.563, 12.147], [4.744, 5.787, 8.695], [5.435, 4.437, 6.08], [9.903, 0.354, 8.951], [4.882, 4.198, 11.263], [5.652, 0.36, 5.754], [0.051, 3.935, 6.475], [5.623, 4.374, 12.701], [9.838, 3.474, 7.87], [5.319, 2.962, 10.335], [8.956, 8.503, 7.888], [1.368, 0.403, 10.584], [1.613, 0.051, 12.113], [6.259, 2.263, 9.258], [4.578, 7.365, 8.269], [5.369, 8.294, 6.001], [9.338, 4.465, 5.521], [5.372, 9.169, 17.476], [8.583, 6.984, 5.61], [2.973, 9.179, 6.742], [3.836, 2.681, 14.176], [1.333, 9.26, 6.699], [5.412, 1.902, 7.916], [3.391, 3.618, 11.71], [9.041, 8.372, 6.267], [4.463, 1.142, 12.106], [1.845, 1.586, 6.598], [8.704, 10.308, 12.134], [5.596, 4.886, 7.642], [3.464, 2.309, 12.649], [6.354, 9.851, 9.636], [3.397, 1.702, 6.188], [2.003, 1.523, 12.865], [3.217, 5.222, 8.381], [0.969, 8.95, 8.256], [6.674, 5.241, 5.381], [6.369, 7.708, 24.193], [2.886, 7.797, 14.406], [10.325, 5.97, 24.566], [0.789, 5.875, 19.822], [2.898, 4.196, 16.855], [6.764, 0.36, 20.175], [2.267, 9.466, 24.613], [5.072, 9.457, 24.562], [2.585, 4.21, 22.789], [10.366, 4.221, 22.603], [8.468, 4.335, 19.166], [9.393, 0.483, 18.785], [2.267, 5.96, 24.607], [7.841, 0.711, 22.802], [6.367, 0.709, 24.189], [7.513, 9.462, 24.619], [4.451, 4.169, 20.084], [10.372, 0.712, 22.606], [6.98, 9.322, 17.536], [10.317, 2.473, 24.557], [2.591, 0.711, 22.798], [8.193, 2.577, 17.054], [5.122, 7.702, 22.604], [7.844, 7.715, 22.808], [0.138, 7.96, 20.495], [9.13, 2.374, 21.003], [9.149, 9.39, 20.987], [5.115, 4.207, 22.596], [2.261, 2.465, 24.608], [4.983, 8.887, 15.911], [4.921, 0.751, 20.357], [1.111, 9.633, 20.389], [0.106, 0.9, 20.575], [10.374, 7.727, 22.613], [4.84, 7.971, 18.355], [7.838, 4.217, 22.796], [3.705, 5.96, 23.08], [7.508, 2.462, 24.608], [8.956, 5.965, 23.092], [1.118, 4.214, 24.186], [5.784, 3.489, 14.518], [5.12, 0.704, 22.601], [6.709, 7.903, 20.162], [5.07, 5.953, 24.558], [4.674, 7.72, 20.329], [2.67, 7.515, 19.524], [7.91, 9.532, 19.345], [10.176, 4.005, 20.347], [5.066, 2.46, 24.555], [5.688, 1.52, 15.975], [9.594, 7.257, 15.648], [1.123, 7.715, 24.196], [1.118, 0.714, 24.191], [4.032, 5.92, 20.968], [3.707, 9.461, 23.085], [7.513, 5.958, 24.617], [8.951, 2.466, 23.083], [9.408, 4.285, 14.313], [10.323, 9.473, 24.577], [3.702, 2.461, 23.078], [4.044, 9.531, 20.896], [10.498, 2.913, 18.397], [2.951, 4.296, 18.842], [7.062, 4.245, 17.468], [8.98, 3.232, 11.86], [6.363, 4.21, 24.184], [1.688, 1.738, 15.107], [8.96, 9.466, 23.097], [2.592, 7.713, 22.801], [7.77, 6.225, 19.598], [6.845, 4.776, 15.553], [9.114, 7.746, 19.007], [3.805, 9.099, 14.57], [9.118, 5.989, 21.035], [4.007, 2.417, 20.973], [1.803, 6.58, 18.47], [3.004, 1.956, 16.848], [0.199, 6.469, 13.484], [7.942, 6.159, 17.511], [4.701, 1.744, 17.247], [4.68, 0.073, 18.118], [8.834, 9.873, 14.785], [5.34, 2.468, 18.764], [10.071, 1.556, 13.863], [5.994, 5.13, 19.134], [0.121, 5.43, 17.255], [2.71, 6.167, 17.02], [9.719, 6.782, 17.221], [4.849, 3.787, 16.607], [8.938, 2.948, 13.55], [1.132, 2.533, 20.566], [1.615, 3.641, 15.442], [0.658, 4.805, 11.954], [0.708, 7.805, 17.944], [7.393, 8.097, 14.754], [9.644, 1.792, 17.564], [0.248, 1.21, 16.376]]}, "structure_after_r2SCAN": {"cell_angstrom": [10.5, 10.5, 30.0], "elements": "O Si O O O O O O Si Si O O O Si O O O Si O O Si O O O Si Si O Si Si Si Si O O O O O O Si Si O Si O Si O O O O O Si Si O O O Si O O O Si O O Si O Si O O Si Si O O O O O Hf O O O Hf O O O O O O O O O Hf O Hf O O O O O O O Hf O O O O O Hf O Hf O O O Hf O Hf Hf Hf O O O Hf O Hf Hf O O O Hf Hf O Hf O Hf O O Hf O O O Hf O Hf Hf Hf O Hf O O V O O V O Sr O V O O O O O O O V O V O O O O Sr V O", "tags": "1100001100011111010100011011000110001000100101011100010010010101011010002121112222112222121221221112211112122222121211112112212221221111121221111111111111111111111111111", "positions_angstrom": [[0.322, 2.659, 10.218], [0.658, 1.314, 9.416], [7.84, 9.416, 5.849], [8.157, 5.403, 7.638], [1.144, 0.239, 6.095], [3.814, 4.537, 5.836], [7.287, 8.82, 10.34], [6.838, 0.888, 9.853], [5.002, 1.686, 6.371], [2.759, 5.348, 6.799], [5.724, 2.92, 5.625], [7.17, 2.305, 13.809], [4.89, 9.742, 10.444], [4.412, 10.12, 11.922], [8.522, 7.705, 12.553], [2.594, 10.464, 14.838], [7.448, 3.324, 9.146], [8.544, 8.787, 11.391], [1.737, 1.59, 8.218], [5.049, 9.336, 13.194], [8.158, 5.497, 6.01], [0.932, 2.723, 5.897], [3.029, 6.828, 6.217], [9.413, 4.92, 9.958], [9.435, 10.484, 13.467], [9.995, 9.21, 8.901], [9.848, 8.619, 10.394], [10.167, 3.927, 11.028], [6.322, 9.556, 6.415], [4.019, 7.942, 6.833], [8.679, 4.283, 8.688], [5.006, 5.527, 10.276], [0.424, 9.884, 12.991], [1.177, 5.092, 6.697], [6.14, 9.698, 8.033], [0.122, 8.522, 5.852], [2.856, 9.624, 12.225], [4.744, 5.787, 8.695], [5.435, 4.437, 6.08], [9.903, 0.354, 8.951], [4.818, 4.187, 11.22], [5.652, 0.36, 5.754], [0.051, 3.935, 6.475], [5.508, 4.317, 12.678], [9.838, 3.474, 7.87], [5.281, 2.956, 10.303], [8.956, 8.503, 7.888], [1.406, 0.344, 10.512], [1.539, 0.073, 12.068], [6.256, 2.268, 9.253], [4.578, 7.365, 8.269], [5.369, 8.294, 6.001], [9.338, 4.465, 5.521], [5.02, 9.116, 17.315], [8.583, 6.984, 5.61], [2.973, 9.179, 6.742], [3.565, 2.786, 14.116], [1.333, 9.26, 6.699], [5.412, 1.902, 7.916], [3.29, 3.651, 11.583], [9.041, 8.372, 6.267], [4.349, 1.229, 12.134], [1.845, 1.586, 6.598], [8.584, 10.302, 12.082], [5.596, 4.886, 7.642], [3.287, 2.39, 12.583], [6.31, 9.879, 9.629], [3.397, 1.702, 6.188], [1.844, 1.574, 12.752], [3.217, 5.222, 8.381], [0.969, 8.95, 8.256], [6.674, 5.241, 5.381], [5.984, 7.604, 24.043], [2.589, 7.817, 14.246], [9.941, 5.866, 24.416], [0.42, 5.788, 19.664], [2.662, 4.177, 16.728], [6.42, 0.284, 20.025], [1.882, 9.362, 24.463], [4.687, 9.353, 24.412], [2.201, 4.106, 22.639], [9.982, 4.117, 22.453], [8.111, 4.234, 19.048], [9.068, 0.358, 18.642], [1.883, 5.856, 24.457], [7.457, 0.607, 22.652], [5.983, 0.605, 24.039], [7.129, 9.358, 24.469], [4.103, 4.1, 19.99], [9.988, 0.608, 22.456], [6.632, 9.251, 17.385], [9.933, 2.369, 24.407], [2.207, 0.607, 22.648], [7.878, 2.412, 16.957], [4.738, 7.598, 22.454], [7.46, 7.611, 22.658], [-0.216, 7.862, 20.362], [8.759, 2.273, 20.848], [8.778, 9.29, 20.841], [4.73, 4.103, 22.446], [1.877, 2.361, 24.458], [4.653, 8.886, 15.746], [4.578, 0.64, 20.236], [0.744, 9.539, 20.279], [-0.248, 0.812, 20.44], [9.99, 7.623, 22.463], [4.452, 7.93, 18.193], [7.454, 4.113, 22.646], [3.321, 5.856, 22.93], [7.124, 2.358, 24.458], [8.572, 5.861, 22.942], [0.733, 4.11, 24.036], [5.604, 3.355, 14.465], [4.736, 0.6, 22.451], [6.331, 7.838, 20.003], [4.686, 5.849, 24.408], [4.294, 7.622, 20.159], [2.277, 7.453, 19.384], [7.552, 9.445, 19.206], [9.828, 3.907, 20.228], [4.682, 2.356, 24.405], [5.396, 1.486, 15.812], [9.164, 7.23, 15.562], [0.739, 7.611, 24.046], [0.734, 0.61, 24.041], [3.619, 5.836, 20.829], [3.323, 9.357, 22.935], [7.129, 5.854, 24.467], [8.567, 2.362, 22.933], [9.118, 4.259, 14.212], [9.939, 9.369, 24.427], [3.318, 2.357, 22.928], [3.696, 9.429, 20.743], [10.142, 2.801, 18.323], [2.638, 4.218, 18.697], [6.74, 4.08, 17.433], [8.844, 3.182, 11.744], [5.979, 4.106, 24.034], [1.41, 1.759, 14.998], [8.576, 9.362, 22.947], [2.208, 7.609, 22.651], [7.4, 6.147, 19.484], [6.694, 4.553, 15.508], [8.747, 7.662, 18.872], [3.51, 9.126, 14.369], [8.762, 5.9, 20.896], [3.664, 2.311, 20.802], [1.415, 6.523, 18.311], [2.745, 1.941, 16.745], [-0.034, 6.399, 13.548], [7.572, 6.06, 17.43], [4.43, 1.706, 17.121], [4.362, 0.037, 17.968], [8.77, 9.91, 14.744], [5.116, 2.443, 18.591], [9.941, 1.578, 13.764], [5.638, 5.074, 19.083], [-0.241, 5.39, 17.11], [2.355, 6.132, 16.879], [9.309, 6.716, 17.118], [4.604, 3.763, 16.503], [8.729, 2.91, 13.434], [0.779, 2.448, 20.492], [1.31, 3.636, 15.368], [0.546, 4.698, 12.055], [0.323, 7.76, 17.813], [7.111, 8.335, 14.614], [9.345, 1.672, 17.442], [0.013, 1.168, 16.28]]}, "run_times": ["melt and quench of 2 cells with the learned potential PET-MAD, 64 runs (169 atoms): 2,301 to 7,429 s each on 4 vCPUs (AMD EPYC, Intel Xeon).", "r²SCAN relaxation, 128 runs (169 atoms): 111 to 795 s each on 16 vCPUs (AMD EPYC, Intel Xeon).", "HSE06 single point, 4 runs (169 atoms): 723 to 1,147 s each on 16 vCPUs (AMD EPYC, Intel Xeon)."]}